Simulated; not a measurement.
{"material": "amorphous SiO₂/largely crystalline HfO₂ with an oxide layer of 75% Tm and 25% In", "family": "dipole layers between amorphous silica and largely crystalline hafnia", "design": {"dopant": "Tm", "codopant": "In", "share": 25}, "added_cations_1e14_per_cm2": {"In": 1.81, "Tm": 5.44}, "method": "Learned potentials made this structure. NEP89 quenched the two films, and PET-MAD relaxed them, and then, with every mass set to 25 u, melted the middle of the stack at 5000 K, held it at 3200 K for 4.5 ps, cooled it to 1400 K in 9 ps and then to 100 K, and relaxed it. r²SCAN in our DFT code at 500 eV (PAW, Γ point, dipole correction) then relaxed it for up to 12 steps, towards 0.12 eV/Å. Atoms tagged 0 stayed where the potentials put them, and those tagged 2 moved as one body. The undoped stacks' and crystalline oxides' values were calculated beforehand in our DFT code, with the same PAW files. A threshold shift is the vacuum step of a blank, which is the same stack with a layer of HfO₂, less this stack's. The learned potential is poor for open 4f shells, so it melted Lu in place of Tm, and only the DFT relaxation tells the two apart. There Tm is trivalent, with its 4f electrons held in the core, so their levels are left out of the gap.", "check_against_measurements": "This method missed its check: for six elements, differences between mean shifts were 0.32 V off, where 0.25 was allowed and predicting no change gives 0.44. That supports a large change's direction, and not its size. The other quantities are unchecked. No measured shift was compared for In. No measured shift was compared for Tm.", "limits": "There is no silicon channel, gate metal or fixed charge, and the layer was put at the interface by hand. The potentials have no explicit long-range electrostatics. PET-MAD's energies favour large dipoles more than r²SCAN's do, so it probably exaggerates differences between layers. The slab's free faces can set its gap. The melt's height is fixed by an assumed volume for each oxide, which the added thickness mostly repeats.", "note": "This is one small glass. Its step scatters from glass to glass by 0.6 to 1.2 V, depending on the layer, so only the mean of many is a prediction. A state's shares are as our DFT code divides it among the atoms, and another division would give other shares.", "caution": "Some of these results are doubtful; see the notes after them.", "zero_of_the_shifts": "The blank only adds HfO₂ to HfO₂, which should shift nothing, yet its vacuum step lies 0.26 ± 0.05 V from that of the stack with no layer, for an unknown cause. So the zero of these shifts is unsure by about that much, and those from the blank were mostly more negative than the measured ones. This layer's mean shift is negative from the blank and positive from the stack with no layer, so the calculation doesn't show which way it moves a threshold.", "threshold_shift_of_all_cells_V": {"mean": -0.171, "standard_error": 0.075, "cells": 128, "mean_from_the_stack_with_no_layer": 0.094}, "r2SCAN": {"vacuum_step_hafnia_less_silica_eV": -0.119, "slab_gap_eV": 3.337, "highest_filled_state_shares": {"O": 0.95, "Si": 0.0, "Hf": 0.05, "Tm": 0.0, "In": 0.0}, "lowest_empty_state_shares": {"O": 0.59, "Si": 0.06, "Hf": 0.08, "Tm": 0.05, "In": 0.23}, "threshold_shift_V": -1.489, "largest_force_left_eV_per_angstrom": 0.069, "dopants": {"In": {"effective_coordination_number": 4.23, "oxygen_bond_angstrom": 2.075, "share_of_its_oxygens_on_Si": 0.4, "share_of_its_oxygens_on_Hf": 0.7}, "Tm": {"effective_coordination_number": 5.1, "oxygen_bond_angstrom": 2.203, "share_of_its_oxygens_on_Si": 0.42, "share_of_its_oxygens_on_Hf": 0.68}}, "Si_O_Si_bridges": 40, "oxygens_on_one_Si": 16, "O_O_bonds": 0}, "structure_from_the_learned_potentials": {"cell_angstrom": [10.5, 10.5, 29.0], "elements": "O O O Si O Si O Si O O O Si Si O Si O Si O O Si O O O Si Si O O O Si Si O Si O Si O Si O Si O Si O O Si O Si O O O O Si O O O O O O O O O O Si O Si O Si O O O O O Si O Hf Hf O Hf O O O O O O Hf O Hf Hf O Hf O Hf O O O O O Hf Hf Hf O O Hf O Hf O O O O Hf Hf O O O Hf O O O Hf O O Hf O O O Hf O O O O O O Hf O Hf O O O Hf O O Hf O O Hf O Tm In Tm O Tm O O O Tm O O O O O Tm O O Tm O In", "tags": "11101001101000111110100100000011100101010110010010110101001111001000111022211212212212111122111211121212112121212212112221222121211121221212122111111111111111111111", "positions_angstrom": [[2.797, 5.787, 10.026], [4.391, 2.018, 11.763], [4.609, 0.202, 9.916], [3.048, 6.274, 8.519], [3.347, 7.192, 15.129], [3.704, 4.766, 6.054], [3.866, 1.414, 7.565], [4.456, 0.377, 11.531], [0.915, 8.717, 12.7], [5.513, 8.206, 5.44], [4.387, 1.717, 18.576], [8.765, 9.824, 6.372], [5.03, 0.634, 8.381], [2.208, 0.648, 5.616], [1.504, 10.025, 11.928], [5.605, 10.274, 12.501], [5.748, 7.513, 9.089], [6.38, 8.526, 14.555], [8.105, 0.883, 9.885], [8.962, 6.721, 6.563], [5.516, 6.417, 10.354], [8.94, 5.704, 7.843], [10.147, 10.12, 5.528], [4.067, 6.001, 11.049], [7.987, 1.631, 8.359], [7.657, 6.452, 5.593], [0.04, 3.918, 9.0], [5.44, 9.821, 7.49], [5.764, 9.775, 5.883], [8.961, 4.293, 8.64], [3.092, 10.282, 12.18], [5.849, 9.964, 14.111], [0.267, 1.351, 9.305], [3.611, 1.467, 5.964], [2.461, 5.691, 5.451], [4.211, 5.805, 15.248], [8.666, 0.412, 7.562], [6.942, 1.674, 15.635], [1.766, 6.825, 7.698], [0.428, 10.214, 9.099], [6.324, 6.992, 7.637], [8.166, 4.395, 10.038], [3.109, 3.112, 11.738], [6.371, 1.542, 8.432], [6.106, 6.777, 6.031], [8.374, 9.559, 11.753], [8.414, 3.063, 7.71], [5.112, 5.533, 5.628], [1.438, 9.856, 10.323], [1.471, 6.856, 6.089], [6.85, 8.696, 9.633], [9.582, 9.347, 9.418], [4.819, 0.511, 5.288], [3.267, 1.701, 16.184], [8.879, 8.308, 6.968], [4.141, 4.418, 11.587], [3.632, 4.993, 7.675], [3.628, 3.132, 5.642], [2.548, 3.07, 13.22], [9.989, 3.077, 11.369], [8.153, 9.721, 10.167], [3.642, 7.046, 12.158], [1.202, 9.896, 6.034], [1.726, 8.403, 5.554], [8.713, 4.128, 11.583], [1.096, 9.805, 7.638], [4.09, 7.516, 8.718], [7.354, 10.024, 5.555], [7.528, 3.488, 12.443], [2.033, 2.882, 10.564], [0.463, 2.776, 10.088], [10.402, 6.494, 5.822], [4.145, 9.335, 23.278], [9.401, 9.33, 23.291], [5.291, 0.582, 23.712], [2.489, 5.743, 19.536], [5.074, 6.189, 16.592], [0.365, 2.33, 21.894], [3.213, 4.567, 15.745], [5.617, 5.834, 21.893], [5.287, 4.085, 23.708], [0.928, 8.398, 17.256], [4.141, 5.831, 23.278], [8.147, 2.33, 21.708], [6.788, 2.308, 19.023], [1.482, 0.582, 22.176], [6.692, 4.072, 20.056], [9.244, 6.339, 14.096], [5.177, 8.814, 17.184], [2.557, 2.326, 19.541], [0.368, 9.332, 21.895], [8.142, 5.834, 21.707], [1.62, 0.565, 20.082], [1.56, 4.044, 20.124], [9.686, 8.194, 19.505], [1.477, 7.581, 22.172], [10.053, 1.84, 17.229], [4.276, 3.275, 16.936], [9.872, 5.152, 17.72], [2.851, 0.587, 23.651], [6.638, 7.634, 16.369], [0.044, 7.576, 23.706], [1.08, 9.333, 19.167], [5.287, 7.582, 23.709], [8.597, 2.627, 18.408], [0.71, 2.995, 15.835], [8.105, 0.582, 23.669], [7.99, 9.253, 19.504], [4.142, 2.331, 23.28], [9.555, 4.727, 15.136], [2.89, 5.828, 21.689], [7.388, 6.185, 17.954], [1.478, 4.08, 22.173], [2.896, 9.343, 21.691], [9.346, 8.401, 14.703], [5.622, 9.335, 21.899], [9.837, 9.176, 16.535], [5.087, 5.35, 14.018], [2.848, 4.083, 23.647], [9.399, 2.328, 23.29], [0.362, 5.829, 21.89], [2.853, 9.747, 18.042], [8.102, 7.583, 23.664], [6.733, 4.083, 22.19], [0.044, 4.079, 23.708], [5.786, 2.713, 15.103], [2.895, 2.33, 21.69], [6.962, 0.489, 19.92], [2.848, 7.584, 23.641], [0.772, 6.342, 14.637], [0.797, 4.976, 16.248], [7.602, 6.232, 15.255], [9.396, 5.828, 23.289], [1.941, 5.981, 17.631], [8.101, 4.081, 23.664], [8.151, 9.34, 21.708], [4.386, 0.172, 17.086], [0.048, 0.579, 23.711], [1.641, 7.564, 19.998], [6.737, 0.583, 22.193], [3.684, 4.126, 18.696], [5.621, 2.332, 21.9], [6.732, 7.583, 22.19], [7.979, 8.84, 17.375], [9.334, 10.16, 13.455], [5.675, 5.52, 18.964], [3.262, 7.721, 17.316], [10.365, 0.385, 15.58], [5.647, 3.573, 13.158], [1.197, 2.306, 18.172], [9.934, 10.491, 18.224], [4.604, 10.425, 15.01], [1.745, 1.718, 14.605], [9.17, 5.527, 12.29], [6.145, 3.714, 17.546], [6.36, 1.064, 17.05], [8.362, 2.371, 15.875], [4.146, 6.802, 19.134], [8.063, 4.549, 16.639], [0.69, 0.679, 12.768], [7.07, 7.616, 20.032], [8.882, 6.21, 19.527], [7.191, 0.482, 14.477], [2.148, 7.295, 13.454]]}, "structure_after_r2SCAN": {"cell_angstrom": [10.5, 10.5, 29.0], "elements": "O O O Si O Si O Si O O O Si Si O Si O Si O O Si O O O Si Si O O O Si Si O Si O Si O Si O Si O Si O O Si O Si O O O O Si O O O O O O O O O O Si O Si O Si O O O O O Si O Hf Hf O Hf O O O O O O Hf O Hf Hf O Hf O Hf O O O O O Hf Hf Hf O O Hf O Hf O O O O Hf Hf O O O Hf O O O Hf O O Hf O O O Hf O O O O O O Hf O Hf O O O Hf O O Hf O O Hf O Tm In Tm O Tm O O O Tm O O O O O Tm O O Tm O In", "tags": "11101001101000111110100100000011100101010110010010110101001111001000111022211212212212111122111211121212112121212212112221222121211121221212122111111111111111111111", "positions_angstrom": [[2.819, 5.77, 10.021], [4.494, 1.946, 11.633], [4.581, 0.113, 9.855], [3.048, 6.274, 8.519], [3.589, 7.057, 14.972], [3.704, 4.766, 6.054], [3.866, 1.414, 7.565], [4.512, 0.3, 11.462], [1.036, 8.661, 12.627], [5.513, 8.206, 5.44], [4.696, 1.509, 18.358], [8.765, 9.824, 6.372], [5.03, 0.634, 8.381], [2.208, 0.648, 5.616], [1.573, 9.972, 11.842], [5.694, 10.133, 12.321], [5.757, 7.51, 9.076], [6.577, 8.326, 14.31], [8.111, 0.871, 9.878], [8.962, 6.721, 6.563], [5.582, 6.345, 10.259], [8.94, 5.704, 7.843], [10.147, 10.12, 5.528], [4.15, 5.942, 10.983], [7.987, 1.631, 8.359], [7.657, 6.452, 5.593], [0.04, 3.918, 9.0], [5.44, 9.821, 7.49], [5.764, 9.775, 5.883], [8.961, 4.293, 8.64], [3.146, 10.272, 12.156], [6.011, 9.76, 13.906], [0.299, 1.332, 9.255], [3.611, 1.467, 5.964], [2.461, 5.691, 5.451], [4.438, 5.659, 15.036], [8.666, 0.412, 7.562], [7.164, 1.486, 15.408], [1.766, 6.825, 7.698], [0.446, 10.2, 9.085], [6.324, 6.992, 7.637], [8.178, 4.303, 10.039], [3.202, 3.048, 11.608], [6.371, 1.542, 8.432], [6.106, 6.777, 6.031], [8.419, 9.488, 11.703], [8.414, 3.063, 7.71], [5.112, 5.533, 5.628], [1.509, 9.808, 10.246], [1.471, 6.856, 6.089], [6.851, 8.696, 9.603], [9.602, 9.341, 9.392], [4.819, 0.511, 5.288], [3.52, 1.525, 15.985], [8.879, 8.308, 6.968], [4.233, 4.344, 11.456], [3.632, 4.993, 7.675], [3.628, 3.132, 5.642], [2.641, 2.962, 13.079], [10.118, 3.013, 11.332], [8.168, 9.702, 10.139], [3.802, 7.032, 12.07], [1.202, 9.896, 6.034], [1.726, 8.403, 5.554], [8.86, 4.061, 11.535], [1.096, 9.805, 7.638], [4.09, 7.516, 8.718], [7.354, 10.024, 5.555], [7.746, 3.407, 12.462], [2.136, 2.835, 10.419], [0.542, 2.75, 10.023], [10.402, 6.494, 5.822], [4.443, 9.084, 23.015], [9.7, 9.079, 23.027], [5.59, 0.331, 23.449], [2.77, 5.488, 19.29], [5.33, 5.984, 16.371], [0.664, 2.079, 21.63], [3.456, 4.398, 15.493], [5.916, 5.582, 21.63], [5.586, 3.833, 23.444], [1.218, 8.19, 17.041], [4.439, 5.58, 23.014], [8.446, 2.079, 21.444], [7.014, 2.075, 18.792], [1.781, 0.331, 21.912], [6.978, 3.852, 19.796], [9.466, 6.219, 13.917], [5.432, 8.61, 16.952], [2.847, 2.081, 19.297], [0.667, 9.08, 21.632], [8.441, 5.582, 21.443], [1.898, 0.333, 19.847], [1.84, 3.789, 19.863], [9.949, 7.942, 19.216], [1.776, 7.329, 21.908], [10.308, 1.628, 17.046], [4.539, 3.105, 16.681], [10.125, 4.892, 17.461], [3.15, 0.335, 23.388], [6.893, 7.444, 16.133], [0.343, 7.325, 23.442], [1.342, 9.107, 18.971], [5.586, 7.331, 23.445], [8.817, 2.393, 18.142], [0.937, 2.804, 15.657], [8.404, 0.331, 23.405], [8.245, 9.009, 19.265], [4.44, 2.08, 23.017], [9.822, 4.558, 14.858], [3.189, 5.577, 21.425], [7.678, 5.974, 17.681], [1.777, 3.829, 21.91], [3.195, 9.091, 21.427], [9.509, 8.249, 14.57], [5.921, 9.084, 21.635], [10.105, 8.971, 16.382], [5.296, 5.242, 13.783], [3.146, 3.832, 23.383], [9.698, 2.076, 23.027], [0.661, 5.578, 21.627], [3.109, 9.56, 17.84], [8.401, 7.331, 23.4], [7.031, 3.831, 21.926], [0.343, 3.828, 23.444], [5.999, 2.53, 14.896], [3.193, 2.078, 21.426], [7.232, 0.246, 19.666], [3.147, 7.333, 23.377], [0.987, 6.25, 14.49], [1.046, 4.787, 16.008], [7.817, 6.02, 15.014], [9.695, 5.577, 23.026], [2.194, 5.753, 17.403], [8.4, 3.83, 23.4], [8.45, 9.088, 21.444], [4.634, -0.03, 16.888], [0.347, 0.328, 23.447], [1.921, 7.32, 19.732], [7.035, 0.332, 21.929], [3.953, 3.902, 18.451], [5.92, 2.081, 21.636], [7.03, 7.332, 21.927], [8.22, 8.636, 17.149], [9.45, 10.055, 13.387], [5.983, 5.334, 18.727], [3.509, 7.524, 17.148], [10.631, 0.178, 15.41], [5.797, 3.432, 12.972], [1.472, 2.025, 17.951], [10.185, 10.273, 18.04], [4.761, 10.196, 14.805], [1.95, 1.504, 14.446], [9.359, 5.498, 12.088], [6.412, 3.5, 17.308], [6.618, 0.842, 16.809], [8.606, 2.147, 15.589], [4.418, 6.565, 18.909], [8.313, 4.317, 16.357], [0.737, 0.63, 12.612], [7.342, 7.358, 19.776], [9.172, 5.94, 19.273], [7.338, 0.295, 14.244], [2.324, 7.279, 13.376]]}, "notes_on_the_results": {"known_limit": "Where our DFT code holds a lanthanide's 4f shell in the core, it uses pslibrary's PAW files with an added f projector. That projector was set by agreement with VASP, so a repeat in VASP isn't wholly independent. "}, "run_times": ["melt and quench of 2 cells with the learned potential PET-MAD, 64 runs (164 atoms): 2,062 to 6,628 s each on 4 vCPUs (AMD EPYC, Intel Xeon).", "r²SCAN relaxation in our DFT code, 128 runs (164 atoms): 166 to 1,168 s each on 16 vCPUs (AMD EPYC, Intel Xeon).", "HSE06 single point in our DFT code, 4 runs (164 atoms): 522 to 1,091 s each on 16 vCPUs (AMD EPYC, Intel Xeon)."]}